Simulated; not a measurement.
{"formula": "ZnSnSi2O6", "space_group": "C2/c", "property": "Bader charges", "method": {"name": "r²SCAN, with Bader's analysis of the density", "program": "our DFT code", "known_error": "In our tests on over 100 crystals, our DFT code's and VASP's mean charges of an element differed by 0.01 e in the median, and by about 0.3 e at most, in perchlorates, where our DFT code's match a calculation with all the electrons."}, "notes": ["Sites are numbered by element in the order of the structure's list, and are given only where an element's atoms differ by 0.05 e or more.", "A Bader charge is not an oxidation state: in a salt it's usually smaller, and in an alloy it also counts how the atoms share the space.", "Our own script averages the atoms' charges, and gives any maximum of the density on a bond between two like atoms of a non-metal or metalloid to those atoms.", "The values leave out spin–orbit coupling.", "The remaining notes are on the crystal's structure and ground state.", "The gap in r²SCAN is typically 20 to 30% too narrow, by our tests."], "caution": "The crystal's structure or ground state is in some doubt; see the notes after the results.", "values": {"mean_charges_e": {"Zn": 1.38, "Sn": 1.47, "Si": 3.34, "O": -1.59}, "charges_of_unlike_sites_e": {"O1": -1.5, "O2": -1.56, "O3": -1.7}, "mean_basin_volumes_Å3": {"Zn": 11.2, "Sn": 21.6, "Si": 2.8, "O": 15.8}}, "structure": {"cell": {"a": 10.815, "b": 9.629, "c": 5.437, "beta": 110.2}, "sites": [["Zn", "4e", 0, 0.2132, 0.25], ["Sn", "4e", 0, 0.6498, 0.25], ["Si", "8f", 0.2285, 0.0945, 0.7192], ["O", "8f", 0.0905, 0.1812, 0.6179], ["O", "8f", 0.1441, 0.3071, 0.167], ["O", "8f", 0.2277, -0.0084, 0.9586]], "relaxed_in": "r²SCAN", "starting_structure": "a calculated one from the Materials Project"}, "ground_state": {"method": "r²SCAN", "program": "our DFT code", "energy_above_hull_meV_per_atom": 86, "magnetic_order": "none"}, "notes_on_the_results": {"notes": ["The remaining notes are on the crystal's structure and ground state.", "The crystal's relaxation moved far from the starting structure."]}, "run_times": {"this_property": ["Our DFT code, r²SCAN single point with Bader charges (20 atoms, 144 k-points): 12 s on 16 vCPUs (AMD EPYC)."]}}